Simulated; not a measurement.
{"formula": "HfZrSb", "space_group": "I4/mmm", "property": "relaxed structure and formation energy", "method": {"name": "r²SCAN", "program": "dft", "known_error": "On compounds other than oxides and halides in our tests, it missed measured formation enthalpies by 0.06 eV per atom and volumes by 1.6% on average. Its competing phases and elements may have used any of our builds. Put on one zero, their energies agreed within 0.13 meV per atom in nine of ten, but about one magnetic run in fifty ended in another state."}, "notes": ["A learned potential took the relaxation's first steps, and DFT finished it. No distortion of lower symmetry was looked for, except any that an order of spins or orbitals brings, so the crystal may be unstable against one.", "The values with spin–orbit coupling rest on a further run, with no atom moved. All the others leave it out.", "The hull is built from a list of measured and predicted phases of these elements, in the same method. Most of those were relaxed by a learned potential and then loosely by DFT, which in a few left the potential's cell as it was.", "In our tests the cohesive energies of 22 transition metals missed by 0.4 eV per atom on average, and a compound carries its elements' errors in proportion.", "The states at the Fermi level are averaged over about 0.1 eV.", "The formation energy is relative to hcp Hf, ω-Zr (lower in r²SCAN than its usual form) and rhombohedral Sb."], "structure": {"cell": {"a": 4.136, "c": 15.623}, "sites": [["Hf", "4e", 0, 0, 0.1741], ["Zr", "4c", 0, 0.5, 0], ["Sb", "4e", 0, 0, 0.359]], "relaxed_in": "r²SCAN", "before_relaxation": {"source": "a calculated one from the Alexandria database", "space_group": "I4/mmm", "cell": {"a": 4.158, "c": 15.626}, "sites": [["Hf", "4e", 0, 0, 0.1728], ["Zr", "4c", 0, 0.5, 0], ["Sb", "4e", 0, 0, 0.3587]]}}, "values": {"formation_energy_eV_per_atom": -0.589, "energy_above_hull_meV_per_atom": 61, "cohesive_energy_eV_per_atom": 5.45, "band_gap_eV": 0.0, "states_at_fermi_level_per_eV_per_atom": 0.57, "unenhanced_sommerfeld_coefficient_mJ_per_K2_per_mol_of_atoms": 1.35, "density_g_per_cm3": 9.73, "volume_Å3_per_atom": 22.27, "magnetic_order": "none", "formation_energy_with_spin_orbit_eV_per_atom": -0.589, "band_gap_with_spin_orbit_eV": 0.0, "states_at_fermi_level_with_spin_orbit_per_eV_per_atom": 0.58, "dimensions_of_bonding": 3, "is_polar": false, "nearest_neighbours_Å": {"Hf–Sb": 2.89, "Zr–Zr": 2.92}, "neighbours": {"Hf": "5 Sb (1 at 2.89 and 4 at 2.97 Å), 4 Zr at 3.42 Å and 4 Hf at 3.77 Å", "Zr": "4 Zr at 2.92 Å, 4 Sb at 3.02 Å and 4 Hf at 3.42 Å [distorted cuboctahedron]", "Sb": "5 Hf (1 at 2.89 and 4 at 2.97 Å) and 4 Zr at 3.02 Å"}, "lowest_mixture_of_other_formulas": [{"formula": "Zr10Sb7", "space_group": "P-31m", "share_of_atoms": 0.472, "formation_energy_eV_per_atom": -0.831, "structure_is_from": "our own calculations"}, {"formula": "Hf3Sb", "space_group": "I-4", "share_of_atoms": 0.444, "formation_energy_eV_per_atom": -0.439, "structure_is_from": "the Materials Project"}, {"formula": "Zr2Sb", "space_group": "I4/mmm", "share_of_atoms": 0.083, "formation_energy_eV_per_atom": -0.745, "structure_is_from": "the Materials Project"}], "energy_above_that_mixture_meV_per_atom": 61}, "notes_on_the_results": {"notes": ["Another structure of this formula, one from Alexandria in space group Pnma, lies 57 meV per atom below the crystal. That structure has a formation energy of −0.646 eV per atom and 22.3 Å³ per atom, and is listed with 12 atoms in its primitive cell. On its own mesh of k-points, that structure's gap is zero in r²SCAN.", "No lower state came from starting with parallel or opposed spins. The first, coarse run had moments, which died in the relaxation."]}, "run_times": {"relaxation_and_ground_state": ["The learned potential PET-MAD, first guess at the structure, which DFT may not use (6 atoms): 12 s on 4 vCPUs (AMD EPYC).", "r²SCAN single point, 11 runs: from 12 s (6 atoms, 243 k-points, light settings) to 83 s (12 atoms, 144 k-points, spin-polarised, light settings) on 4 vCPUs (Intel Xeon), summing to 5.3 min.", "r²SCAN single point (12 atoms, 144 k-points, spin-polarised, light settings): 32 s on 16 vCPUs (Intel Xeon).", "r²SCAN relaxation, 2 runs (6 atoms, 400 k-points, spin-polarised, 6 steps): 13 to 15 s each on 16 vCPUs (Intel Xeon).", "r²SCAN single point with band energies (6 atoms, 400 k-points, bands at 172 k-points): 31 s on 4 vCPUs (Intel Xeon).", "r²SCAN single point with density of states (6 atoms, 147 k-points, 1,176-point k-mesh for the density of states): 33 s on 4 vCPUs (Intel Xeon).", "r²SCAN+SOC single point with density of states (6 atoms, 147 k-points, 1,176-point k-mesh for the density of states): 17 s on 16 vCPUs (Intel Xeon).", "Together these used 47 vCPU-minutes."]}}